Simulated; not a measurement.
{"formula": "YPd4In3", "space_group": "P4/mmm", "property": "optical response and colour of a metal", "method": {"name": "r²SCAN", "program": "our DFT code", "known_error": "In our tests on 21 metals, its reflectance near 633 nm missed the measured one by 4 percentage points in the median, but by 19 to 28 in copper, TiN and AuAl₂, and in an earlier test by 38 in VN."}, "notes": ["The spectrum is that of independent particles, without local fields or spin–orbit coupling. The free electrons' damping isn't calculated, but taken as 0.1 eV. The transitions between bands are smeared by 0.1 eV, and their lifetimes, which would smooth peaks and dips, are left out.", "A reflectance is a flat surface's at normal incidence, and the colour is that of its mirror reflection in daylight. They and ε are means over polarisations. The film is free-standing and has that mean ε, and the sunlight is AM1.5G. The sphere is far smaller than the wavelength, and a value for a range is a mean over photon energy. The dip is the lowest clear local minimum from 390 to 750 nm, and its place is only rough.", "The lowest plasmon is taken as the first energy at which ε₁ rises through zero with an ε₂ under 2, or under 5 if that zero is sharp. The strongest peak of energy loss can lie far higher. Over 8 eV ε₁ often grazes zero, so the plasmon can be many eV wide, and another zero could have counted. Its energy hasn't been tested against measurement."], "structure": {"cell": {"a": 4.683, "c": 6.706}, "sites": [["Y", "1a", 0, 0, 0], ["Pd", "4i", 0, 0.5, 0.2652], ["In", "1b", 0, 0, 0.5], ["In", "1c", 0.5, 0.5, 0], ["In", "1d", 0.5, 0.5, 0.5]], "relaxed_in": "r²SCAN", "starting_structure": "a calculated one from the Alexandria database"}, "values": {"unscreened_plasma_energy_of_free_electrons_eV": 6.1, "polarisation_of_plasmon_and_onset": "none, as they are those of the mean ε", "lowest_plasmon_eV": 11.52, "interband_onset_eV": null, "reflectance_percent": {"450 nm": 43, "550 nm": 48, "633 nm": 46, "650 nm": 49}, "permittivity_at_633_nm": {"ε1": -2.3, "ε2": 9.3}, "dip_in_reflectance": {"wavelength_nm": 600, "reflectance_percent": 43}, "interband_ε2": {"0.5 eV": 41, "0.75 eV": 18, "1 eV": 11, "1.25 eV": 14, "1.5 eV": 14, "2 eV": 9.1, "3 eV": 9.0, "5 eV": 6.0}, "plasmonic_quality_−ε1/ε2_at_633_nm": 0.25, "colour_CIELAB": {"L*": 74, "a*": -5, "b*": 3, "C*": 6}, "sunlight_absorbed_by_an_opaque_piece_percent": 38, "daylight_through_a_10_nm_film_percent": 36, "width_of_hyperbolic_range_eV": 0.0, "absorption_of_a_small_sphere_in_water_um2_per_um3": {"400 to 700 nm": 23, "700 to 1350 nm": 7.4}, "mean_interband_ε2_from_800_to_2500_nm": 17}, "ground_state": {"method": "r²SCAN", "program": "our DFT code", "energy_above_hull_meV_per_atom": 33, "magnetic_order": "none"}, "repeats": [{"of": "a metal's optical spectrum", "report": ["Where the record gives no value, any figure that this repeat has for it isn't a value either.", "Optical spectrum by independent particles, in VASP with r²SCAN, on the structure that r²SCAN relaxed in our DFT code, without local fields or spin–orbit coupling. It takes from our DFT code what the highest bands add to ε₁. The free electrons' damping isn't calculated, but taken as 0.1 eV. VASP smears the transitions by 0.24 eV, against 0.1 in our DFT code, so more of the lowest ones' absorption can show at 0.5 eV.", "The free electrons' plasma energy is 5.97 eV (6.0 across c and 5.9 along c). The mean ε₁ first rises through zero at 2.91 eV, but with an ε₂ of 9.3 that is too damped to count as a plasmon. The lowest zero that is sharp, or has little loss, is the plasmon at 11.51 eV.", "The transitions between bands give a mean ε₂ of 58 at 0.5 eV, 12 at 1 eV, 10 at 2 eV, 9.1 at 3 eV and 5.9 at 5 eV. Up to 8 eV, it has a peak of 6.6 at 6.1 eV. It is already over 1 at 0.3 eV, the lowest energy that is looked at, so no onset is given. A clear window, in which it stays under 1 just above the plasmon, is looked for only where the plasmon lies under 5 eV.", "At 633 nm (1.96 eV) the mean ε is −2.7 + 11i, so that −ε₁/ε₂ is 0.26, and a flat surface reflects 48%, as a mean over polarisations. By axis, ε is −0.99 + 9.3i across c and −6.2 + 13i along c. By axis it reflects 43% across c and 58% along c, a contrast of 15 points.", "It reflects 43% at 450 nm, 47% at 550 nm and 50% at 650 nm. In daylight that is a lightness L* of 74, with a* = −2 (red is positive and green negative) and b* = 4 (yellow is positive and blue negative), for a chroma of 4.", "An opaque piece absorbs 38% of sunlight (AM1.5G), and a free film 10 nm thick, with its ε averaged over directions, would pass 36% of daylight.", "A sphere of it in water, far smaller than the wavelength, has a cross-section for absorption, in μm² for each μm³, of 23 from 400 to 700 nm and 7.2 from 700 to 1350 nm, as means over photon energy. It has no strong, clear peak between 0.5 and 5 eV, but rises to 76 by 5 eV. The sphere's plasmon needs ε₁ near −3.5 and a small ε₂.", "From 800 to 2500 nm the transitions between bands give a mean ε₂ of 20. Within that range their ε₂ is 58 at 0.5 eV, 21 at 0.75 eV, 12 at 1 eV, 14 at 1.25 eV and 14 at 1.5 eV.", "From 2.66 eV to 3.46 eV, ε₁ is negative for one polarisation and positive for another, and that is the widest of several such stretches. But to count as hyperbolic it has to be larger in size than ε₂ in both, and no such range is 0.05 eV wide. Within that stretch it comes nearest at 3.20 eV, where ε is 1.9 + 9.8i across c and −1.5 + 7.3i along c.", "These values are from the mean of the spectra on several k-meshes, whose plasma energies are 5.9, 5.9 and 6.0 eV."]}], "notes_on_the_results": {"notes": ["The mean ε₁ first rises through zero at 2.07 eV, but with an ε₂ of 10 that is too damped to count as a plasmon. The lowest zero that is sharp, or has little loss, is the plasmon at 11.52 eV.", "Up to 8 eV, the mean ε₂ of the transitions between bands has local peaks of 15 at 1.4 eV, 13 at 2.3 eV and 6.8 at 6.0 eV. It is already over 1 at 0.3 eV, the lowest energy that is looked at, so no onset is given. A clear window, in which it stays under 1 just above the plasmon, is looked for only where the plasmon lies under 5 eV.", "At 633 nm, by axis, ε is −0.13 + 8.3i across c and −6.6 + 11i along c. Depending on the polarisation, it reflects 39% across c and 59% along c, a contrast of 20 points.", "Between 0.5 and 5 eV, a small sphere of it in water absorbs with its most prominent peak at 1.85 eV, where its cross-section for each volume is 21 μm² per μm³ and ε is −2.4 + 7.7i for the polarisation that absorbs most. By 5 eV that cross-section has risen further, to 76. The sphere's plasmon needs ε₁ near −3.5 and a small ε₂.", "From 2.61 eV to 3.43 eV, ε₁ is negative for one polarisation and positive for another, and that is the widest of several such stretches. But to count as hyperbolic it has to be larger in size than ε₂ in both, and no such range is 0.05 eV wide. Within that stretch it comes nearest at 3.04 eV, where ε is 2.2 + 9.8i across c and −2.8 + 7.6i along c."]}, "run_times": {"this_property": ["Our DFT code, r²SCAN single point with independent-particle optics (8 atoms, 392 k-points, 196-point k-mesh for the optics, 132 bands, k·p interpolation between the k-points): 70 s on 4 vCPUs (AMD EPYC)."]}}